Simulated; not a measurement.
{"material": "NaTaO₃/K₀.₅Na₀.₅NbO₃ on NaTaO₃(001)", "family": "junctions of perovskite oxides", "design": {"substrate": "NaTaO3", "face": "001", "first": "NaTaO3", "second": "K0.5Na0.5NbO3"}, "junction": "NaTaO₃/K₀.₅Na₀.₅NbO₃ on NaTaO₃(001)", "structure": "perovskite", "substrate": "NaTaO₃", "face": "(001)", "method": {"program": "dft", "version": "0.2.0 for most permittivities and relaxations of superlattices", "settings": "PAW at 520 eV. Each layer is relaxed in r²SCAN as a strained bulk crystal. Its band edges are those of a dielectric-dependent hybrid, which is PBE0 with its share of exact exchange set once to the inverse of the layer's electronic permittivity in r²SCAN. r²SCAN adds the shifts from a finer k-mesh and from spin–orbit coupling. The potentials at the atoms of an r²SCAN superlattice line up the two layers, whose middles are held while the interfaces relax, and the barriers are the mean of its two interfaces'."}, "check_against_measurements": {"summary": "The barrier for holes was compared with five measured junctions (Schafranek et al., 2011; Treske et al., 2015; Baniecki et al., 2017; Kim et al., 2019; Hoffmann et al., 2026), which are too few for a verdict. Two of the five are photoemission values that their authors think 0.3 and 0.4 eV too small, and two more junctions were left out since laboratories disagree. Its mean error was 0.58 eV in a value, more than the measured values' mean size of 0.34 eV, and 0.43 eV in a change between two junctions, which beats predicting no change (0.73 eV) only through one of the five. Two barriers calculated as 1.1 eV were measured as 0.16 and 0.30 eV, and one calculated as −0.54 eV as 0.15 eV. HSE06, which hadn't been chosen beforehand, did better on the same five, with 0.37 eV in a value and 0.16 eV in a change. The barrier for electrons did worse than predicting no change, with a mean error of 1.2 eV on six junctions, whose values were derived from valence offsets and gaps, or from tunnelling fits that their authors call underestimates (Kim et al., 2017 and 2019; Cho et al., 2021). Alloys and the gaps are unchecked.", "properties": {"barrier for holes": {"bar": "missed, with too few cases, an error in a change of 0.43 eV, against a bar of 0.35 and 0.73 for predicting no change, and an error in a value of 0.58 eV, against a bar of 0.17", "least_change_taken_as_resolved": "0.75 eV"}}, "failed": {"barrier for electrons": "an error in a change of 0.83 eV, against a bar of 0.13 and 0.27 for predicting no change"}}, "warnings": "An alloy is one small ordered cell, the interfaces are undoped, and the atoms don't vibrate. Whether a layer could be grown, or would relax its strain, separate or take another structure, is untested. Each bulk layer keeps a centre of inversion, so a ferroelectric is calculated unpolarised. The superlattice's free planes can polarise. In five junctions with a titanate, barring their moves in the plane changed the r²SCAN line-up by up to 0.05 eV. Relaxed in the DFT code's r²SCAN, eleven alloys' lattice constants lay from 0.1% below to 0.8% above the interpolated ones, so an alloy's strains can be out by that much. Two B cations in equal amounts are in rock-salt order, whose gap may be far from a random alloy's. The layers share an AO plane at one interface and a BO₂ plane at the other, and the barriers are the mean of the two. Those planes leave no charge even where the cations' valences differ, so any electron gas is left out.", "definitions": "The barrier for electrons is the second layer's conduction edge less the first's, and that for holes is the first's valence edge less the second's. Of the four methods, the last is the result, and the only one that the check against measurements speaks of. The substrate only sets the lattice in the plane. Strain is positive under tension, against a lattice that in an alloy is interpolated linearly between calculated ones.", "barriers_from_the_first_layer_into_the_second_eV": {"r²SCAN": {"electrons": -0.87, "holes": -0.169}, "HSE06": {"electrons": -0.962, "holes": -0.172}, "dielectric-dependent hybrid": {"electrons": -1.036, "holes": -0.355}, "that hybrid with spin–orbit coupling": {"electrons": -0.963, "holes": -0.361}}, "calculated_alignment": "straddling (type I)", "layers": [{"material": "NaTaO₃", "is_an_ordered_model_of_an_alloy": false, "strains_along_the_cell_vectors_in_the_plane_percent": [0.0, 0.0], "principal_strains_in_the_plane_percent": [0.0, 0.0], "strain_along_the_growth_percent": 0.16, "mean_bonds_A": {"Ta–O": 1.981}, "mean_B_O_B_angles_degrees": {"in the plane": 156.8, "across the plane": 158.1}, "electronic_permittivity_r2scan": 4.75, "share_of_exact_exchange": 0.211, "orbitals_of_the_edges_r2scan": {"valence": {"O 2p": 0.992, "Ta 5d": 0.005}, "conduction": {"O 2p": 0.016, "Ta 5d": 0.984}}, "gap_eV": {"r²SCAN": 3.199, "HSE06": 4.18, "dielectric-dependent hybrid": 4.585, "that hybrid with spin–orbit coupling": 4.481}, "structure_before_relaxing_A": {"symbols": ["O", "O", "O", "O", "O", "O", "O", "O", "O", "O", "O", "O", "Ta", "Ta", "Ta", "Ta", "Na", "Na", "Na", "Na"], "cell": [[5.49, 0.0, 0.0], [0.0, 5.49, 0.0], [0.0, 0.0, 7.765]], "positions": [[1.23525, 1.50975, -0.194101], [3.98025, 1.23525, 0.194101], [1.50975, 4.25475, -0.194101], [4.25475, 3.98025, 0.194101], [0.274534, 0.0, 1.94125], [2.470466, 2.745, 1.94125], [1.23525, 1.50975, 4.076601], [3.98025, 1.23525, 3.688399], [1.50975, 4.25475, 4.076601], [4.25475, 3.98025, 3.688399], [-0.274534, 0.0, 5.82375], [3.019534, 2.745, 5.82375], [0.0, 0.0, 0.0], [2.745, 2.745, 0.0], [0.0, 0.0, 3.8825], [2.745, 2.745, 3.8825], [2.745, 0.0, 1.94125], [0.0, 2.745, 1.94125], [2.745, 0.0, 5.82375], [0.0, 2.745, 5.82375]]}, "structure_after_relaxing_A": {"symbols": ["O", "O", "O", "O", "O", "O", "O", "O", "O", "O", "O", "O", "Ta", "Ta", "Ta", "Ta", "Na", "Na", "Na", "Na"], "cell": [[5.49, 0.0, 0.0], [0.0, 5.49, 0.0], [0.0, 0.0, 7.777062]], "positions": [[1.161782, 1.581372, 7.510823], [3.906782, 1.163628, 0.266239], [1.583218, 4.326372, 7.510823], [4.328218, 3.908628, 0.266239], [0.368506, 0.07381, 1.944266], [2.376494, 2.81881, 1.944266], [1.161782, 1.581372, 4.15477], [3.906782, 1.163628, 3.622292], [1.583218, 4.326372, 4.15477], [4.328218, 3.908628, 3.622292], [5.121494, -0.07381, 5.832797], [3.113506, 2.67119, 5.832797], [0.0, 0.0, 0.0], [2.745, 2.745, 0.0], [0.0, 0.0, 3.888531], [2.745, 2.745, 3.888531], [2.760424, -0.127919, 1.944266], [-0.015424, 2.617081, 1.944266], [2.729576, 0.127919, 5.832797], [0.015424, 2.872919, 5.832797]]}}, {"material": "K₀.₅Na₀.₅NbO₃", "is_an_ordered_model_of_an_alloy": true, "strains_along_the_cell_vectors_in_the_plane_percent": [-1.47, -1.47], "principal_strains_in_the_plane_percent": [-1.47, -1.47], "strain_along_the_growth_percent": 1.74, "mean_bonds_A": {"Nb–O": 1.975}, "mean_B_O_B_angles_degrees": {"in the plane": 163.9, "across the plane": 180.0}, "electronic_permittivity_r2scan": 5.58, "share_of_exact_exchange": 0.179, "orbitals_of_the_edges_r2scan": {"valence": {"O 2p": 0.999}, "conduction": {"O 2p": 0.03, "Nb 4d": 0.97}}, "gap_eV": {"r²SCAN": 2.16, "HSE06": 3.047, "dielectric-dependent hybrid": 3.195, "that hybrid with spin–orbit coupling": 3.156}, "structure_before_relaxing_A": {"symbols": ["O", "O", "O", "O", "O", "O", "O", "O", "O", "O", "O", "O", "Nb", "Nb", "Nb", "Nb", "K", "Na", "K", "Na"], "cell": [[5.49, 0.0, 0.0], [0.0, 5.49, 0.0], [0.0, 0.0, 7.950409]], "positions": [[1.23525, 1.50975, -0.19876], [3.98025, 1.23525, 0.19876], [1.50975, 4.25475, -0.19876], [4.25475, 3.98025, 0.19876], [0.2745, 0.0, 1.987602], [2.4705, 2.745, 1.987602], [1.50975, 1.23525, 4.173965], [4.25475, 1.50975, 3.776444], [1.23525, 3.98025, 4.173965], [3.98025, 4.25475, 3.776444], [-0.2745, 0.0, 5.962807], [3.0195, 2.745, 5.962807], [0.0, 0.0, 0.0], [2.745, 2.745, 0.0], [0.0, 0.0, 3.975205], [2.745, 2.745, 3.975205], [2.745, 0.0, 1.987602], [0.0, 2.745, 1.987602], [2.745, 0.0, 5.962807], [0.0, 2.745, 5.962807]]}, "structure_after_relaxing_A": {"symbols": ["O", "O", "O", "O", "O", "O", "O", "O", "O", "O", "O", "O", "Nb", "Nb", "Nb", "Nb", "K", "Na", "K", "Na"], "cell": [[5.49, 0.0, 0.0], [0.0, 5.49, 0.0], [0.0, 0.000499, 8.017435]], "positions": [[1.163073, 1.582447, 8.017056], [3.939596, 1.194602, 0.000282], [1.550404, 4.295897, 8.017153], [4.326927, 3.908052, 0.000379], [0.000224, 0.000125, 2.004359], [2.744618, 2.745125, 2.004359], [1.550404, 1.194851, 4.008999], [4.326927, 1.582197, 4.008339], [1.163073, 3.908302, 4.009096], [3.939596, 4.295648, 4.008436], [5.489776, 0.000374, 6.013076], [2.745382, 2.745374, 6.013076], [-0.0, -0.0, -0.0], [2.745, 2.745, -0.0], [-0.0, 0.000249, 4.008717], [2.745, 2.745249, 4.008717], [2.744989, 0.000125, 2.004359], [1.9e-05, 2.745125, 2.004359], [2.745011, 0.000374, 6.013076], [-1.9e-05, 2.745374, 6.013076]]}}], "superlattice": {"thicknesses_A": {"K₀.₅Na₀.₅NbO₃": 22.0, "NaTaO₃": 25.3}, "atoms_held": [1, 3, 6, 8, 11, 14, 17, 20, 23, 26, 29, 31, 34, 36, 39, 42, 45, 48, 51, 53, 56, 59, 63, 66, 70, 73, 76, 79, 82, 85, 89, 92, 95, 98, 102, 105, 108, 111, 115, 118], "structure_before_relaxing_A": {"symbols": ["O", "O", "O", "O", "O", "O", "O", "O", "O", "O", "O", "O", "O", "O", "O", "O", "O", "O", "O", "O", "O", "O", "O", "O", "O", "O", "O", "O", "O", "O", "O", "O", "O", "Nb", "Nb", "Nb", "Nb", "Nb", "Nb", "Nb", "Nb", "Nb", "Nb", "Nb", "K", "K", "K", "Na", "Na", "Na", "K", "K", "Na", "Na", "Na", "O", "O", "O", "O", "O", "O", "O", "O", "O", "O", "O", "O", "O", "O", "O", "O", "O", "O", "O", "O", "O", "O", "O", "O", "O", "O", "O", "O", "O", "O", "O", "O", "O", "O", "O", "O", "O", "O", "O", "Ta", "Ta", "Ta", "Ta", "Ta", "Ta", "Ta", "Ta", "Ta", "Ta", "Ta", "Ta", "Ta", "Na", "Na", "Na", "Na", "Na", "Na", "Na", "Na", "Na", "Na", "Na", "Na", "Na"], "cell": [[5.49, 0.0, 0.0], [0.0, 5.49, 0.0], [0.0, 0.001372, 47.323398]], "positions": [[1.163073, 1.58332, 47.323019], [1.163073, 1.582447, 8.017056], [1.163073, 1.582946, 16.034491], [3.939596, 1.195101, 8.017717], [3.939596, 1.1956, 16.035152], [1.550404, 4.29677, 47.323116], [1.550404, 4.295897, 8.017153], [1.550404, 4.296396, 16.034588], [4.326927, 3.908551, 8.017814], [4.326927, 3.90905, 16.035249], [0.000224, 0.000125, 2.004359], [0.000224, 0.000624, 10.021794], [0.000224, 0.001123, 18.039229], [2.744618, 2.745125, 2.004359], [2.744618, 2.745624, 10.021794], [2.744618, 2.746123, 18.039229], [1.550404, 1.194851, 4.008999], [1.550404, 1.19535, 12.026434], [1.550404, 1.195849, 20.043869], [4.326927, 1.582197, 4.008339], [4.326927, 1.582696, 12.025774], [4.326927, 1.583195, 20.043209], [1.163073, 3.908302, 4.009096], [1.163073, 3.908801, 12.026531], [1.163073, 3.9093, 20.043966], [3.939596, 4.295648, 4.008436], [3.939596, 4.296147, 12.025871], [3.939596, 4.296646, 20.043306], [5.489776, 0.000374, 6.013076], [5.489776, 0.000873, 14.030511], [2.745382, 2.745374, 6.013076], [2.745382, 2.745873, 14.030511], [2.745382, 2.746372, 22.047946], [0.0, 0.0, 0.0], [0.0, 0.000499, 8.017435], [0.0, 0.000998, 16.03487], [2.745, 2.745499, 8.017435], [2.745, 2.745998, 16.03487], [0.0, 0.000249, 4.008717], [0.0, 0.000748, 12.026152], [0.0, 0.001247, 20.043587], [2.745, 2.745249, 4.008717], [2.745, 2.745748, 12.026152], [2.745, 2.746247, 20.043587], [2.744989, 0.000125, 2.004359], [2.744989, 0.000624, 10.021794], [2.744989, 0.001123, 18.039229], [1.9e-05, 2.745125, 2.004359], [1.9e-05, 2.745624, 10.021794], [1.9e-05, 2.746123, 18.039229], [2.745011, 0.000374, 6.013076], [2.745011, 0.000873, 14.030511], [5.489981, 2.745374, 6.013076], [5.489981, 2.745873, 14.030511], [5.489981, 2.746372, 22.047946], [1.161782, 1.582744, 23.725973], [1.161782, 1.582744, 31.503035], [1.161782, 1.582744, 39.280097], [3.906782, 1.165, 24.258451], [3.906782, 1.165, 32.035513], [3.906782, 1.165, 39.812575], [3.906782, 1.163628, 0.266239], [1.583218, 4.327744, 23.725973], [1.583218, 4.327744, 31.503035], [1.583218, 4.327744, 39.280097], [4.328218, 3.91, 24.258451], [4.328218, 3.91, 32.035513], [4.328218, 3.91, 39.812575], [4.328218, 3.908628, 0.266239], [0.368506, 0.075182, 25.936478], [0.368506, 0.075182, 33.71354], [0.368506, 0.075182, 41.490602], [2.376494, 2.820182, 25.936478], [2.376494, 2.820182, 33.71354], [2.376494, 2.820182, 41.490602], [1.161782, 1.582744, 28.146982], [1.161782, 1.582744, 35.924044], [1.161782, 1.582744, 43.701106], [3.906782, 1.165, 27.614504], [3.906782, 1.165, 35.391566], [3.906782, 1.165, 43.168628], [1.583218, 4.327744, 28.146982], [1.583218, 4.327744, 35.924044], [1.583218, 4.327744, 43.701106], [4.328218, 3.91, 27.614504], [4.328218, 3.91, 35.391566], [4.328218, 3.91, 43.168628], [5.121494, 5.417562, 22.047947], [5.121494, 5.417562, 29.825009], [5.121494, 5.417562, 37.602071], [5.121494, 5.417562, 45.379133], [3.113506, 2.672562, 29.825009], [3.113506, 2.672562, 37.602071], [3.113506, 2.672562, 45.379133], [0.0, 0.001372, 23.992212], [0.0, 0.001372, 31.769274], [0.0, 0.001372, 39.546336], [2.745, 2.746372, 23.992212], [2.745, 2.746372, 31.769274], [2.745, 2.746372, 39.546336], [2.745, 2.745, -0.0], [0.0, 0.001372, 27.880743], [0.0, 0.001372, 35.657805], [0.0, 0.001372, 43.434867], [2.745, 2.746372, 27.880743], [2.745, 2.746372, 35.657805], [2.745, 2.746372, 43.434867], [2.760424, 5.363453, 25.936478], [2.760424, 5.363453, 33.71354], [2.760424, 5.363453, 41.490602], [5.474576, 2.618453, 25.936478], [5.474576, 2.618453, 33.71354], [5.474576, 2.618453, 41.490602], [2.729576, 0.129291, 22.047947], [2.729576, 0.129291, 29.825009], [2.729576, 0.129291, 37.602071], [2.729576, 0.129291, 45.379133], [0.015424, 2.874291, 29.825009], [0.015424, 2.874291, 37.602071], [0.015424, 2.874291, 45.379133]]}, "structure_after_relaxing_A": {"symbols": ["O", "O", "O", "O", "O", "O", "O", "O", "O", "O", "O", "O", "O", "O", "O", "O", "O", "O", "O", "O", "O", "O", "O", "O", "O", "O", "O", "O", "O", "O", "O", "O", "O", "Nb", "Nb", "Nb", "Nb", "Nb", "Nb", "Nb", "Nb", "Nb", "Nb", "Nb", "K", "K", "K", "Na", "Na", "Na", "K", "K", "Na", "Na", "Na", "O", "O", "O", "O", "O", "O", "O", "O", "O", "O", "O", "O", "O", "O", "O", "O", "O", "O", "O", "O", "O", "O", "O", "O", "O", "O", "O", "O", "O", "O", "O", "O", "O", "O", "O", "O", "O", "O", "O", "Ta", "Ta", "Ta", "Ta", "Ta", "Ta", "Ta", "Ta", "Ta", "Ta", "Ta", "Ta", "Ta", "Na", "Na", "Na", "Na", "Na", "Na", "Na", "Na", "Na", "Na", "Na", "Na", "Na"], "cell": [[5.49, 0.0, 0.0], [0.0, 5.49, 0.0], [0.0, 0.001372, 47.323398]], "positions": [[1.193511, 1.553503, 47.201263], [1.163073, 1.582447, 8.017056], [1.118291, 1.607225, 16.019844], [3.939596, 1.195101, 8.017717], [3.910234, 1.188757, 16.057598], [1.61347, 4.31674, 47.150641], [1.550404, 4.295897, 8.017153], [1.521275, 4.291246, 16.003856], [4.326927, 3.908551, 8.017814], [4.285552, 3.927246, 16.063019], [0.080104, 0.025779, 2.017944], [0.000224, 0.000624, 10.021794], [0.06247, -0.073162, 18.042647], [2.585182, 2.740139, 2.01003], [2.744618, 2.745624, 10.021794], [2.627, 2.743576, 18.042088], [1.513489, 1.197001, 4.06031], [1.550404, 1.19535, 12.026434], [1.635156, 1.087125, 20.194533], [4.275955, 1.558104, 3.962087], [4.326927, 1.582696, 12.025774], [4.390949, 1.614323, 19.861817], [1.110012, 3.877222, 4.059311], [1.163073, 3.908801, 12.026531], [1.125736, 3.83765, 20.15135], [3.901528, 4.299868, 3.976935], [3.939596, 4.296147, 12.025871], [3.892156, 4.31891, 20.030566], [5.461097, 0.012204, 6.019415], [5.489776, 0.000873, 14.030511], [2.751806, 2.748271, 6.012139], [2.745382, 2.745873, 14.030511], [2.987228, 2.662289, 22.011659], [-0.008662, 0.035952, 0.011652], [0.0, 0.000499, 8.017435], [0.058987, 0.033419, 16.03752], [2.745, 2.745499, 8.017435], [2.796195, 2.752969, 16.03864], [0.062739, -0.026155, 4.012926], [0.0, 0.000748, 12.026152], [0.016396, 0.106931, 20.042772], [2.797842, 2.748638, 4.013311], [2.745, 2.745748, 12.026152], [2.73415, 2.834189, 20.045025], [2.750801, 0.00421, 2.012429], [2.744989, 0.000624, 10.021794], [2.767782, 0.025413, 18.039978], [0.080371, 2.712516, 2.054226], [1.9e-05, 2.745624, 10.021794], [0.053108, 2.86565, 18.021029], [2.757112, -0.002024, 6.019176], [2.745011, 0.000873, 14.030511], [5.526067, 2.714389, 6.028109], [5.489981, 2.745873, 14.030511], [5.430106, 2.818729, 21.99891], [1.108438, 1.657547, 23.788118], [1.161782, 1.582744, 31.503035], [1.160125, 1.582833, 39.275491], [3.884206, 1.167694, 24.200902], [3.906782, 1.165, 32.035513], [3.90126, 1.157048, 39.804322], [3.920815, 1.141271, 0.066433], [1.622514, 4.390904, 23.736604], [1.583218, 4.327744, 31.503035], [1.583926, 4.326388, 39.287444], [4.344052, 3.918102, 24.152242], [4.328218, 3.91, 32.035513], [4.332465, 3.904968, 39.812397], [4.402639, 3.836852, 0.226742], [0.335299, 0.064718, 25.922459], [0.368506, 0.075182, 33.71354], [0.358007, 0.093449, 41.487512], [2.420847, 2.850976, 25.9239], [2.376494, 2.820182, 33.71354], [2.389847, 2.802317, 41.489233], [1.159548, 1.592034, 28.116794], [1.161782, 1.582744, 35.924044], [1.145868, 1.610604, 43.698365], [3.897857, 1.157626, 27.614402], [3.906782, 1.165, 35.391566], [3.906053, 1.161778, 43.217121], [1.592498, 4.338432, 28.133449], [1.583218, 4.327744, 35.924044], [1.623883, 4.365746, 43.646379], [4.346795, 3.899528, 27.627394], [4.328218, 3.91, 35.391566], [4.346443, 3.905304, 43.177323], [5.246424, 5.517808, 22.007417], [5.129672, 5.426406, 29.821426], [5.121494, 5.417562, 37.602071], [5.213383, 5.372324, 45.384024], [3.106519, 2.67322, 29.821935], [3.113506, 2.672562, 37.602071], [3.045882, 2.724011, 45.385423], [0.0228, -0.005754, 23.970497], [0.0, 0.001372, 31.769274], [0.000664, 0.002549, 39.543341], [2.730504, 2.73033, 23.969594], [2.745, 2.746372, 31.769274], [2.748505, 2.744448, 39.54619], [2.788635, 2.796781, 0.023458], [-0.002761, 0.006764, 27.874774], [0.0, 0.001372, 35.657805], [0.010643, -0.016209, 43.429464], [2.749615, 2.754722, 27.874208], [2.745, 2.746372, 35.657805], [2.735045, 2.737527, 43.437217], [2.75673, 5.367773, 25.914221], [2.760424, 5.363453, 33.71354], [2.761635, 5.363324, 41.502504], [5.480422, 2.632231, 25.905667], [5.474576, 2.618453, 33.71354], [5.478082, 2.611965, 41.49457], [2.813193, 0.075023, 22.021003], [2.730816, 0.132138, 29.820283], [2.729576, 0.129291, 37.602071], [2.753187, 0.117464, 45.385178], [0.016185, 2.873643, 29.815365], [0.015424, 2.874291, 37.602071], [0.007878, 2.857522, 45.430027]]}}, "run_times": ["r²SCAN relaxation of a strained layer in the DFT code, 4 runs (20 atoms): 33 to 94 s each on 16 vCPUs (AMD EPYC, Intel Xeon).", "r²SCAN bands and permittivity of a strained layer in the DFT code, 2 runs (20 atoms): 55 to 133 s each on 16 vCPUs (AMD EPYC, Intel Xeon).", "r²SCAN, HSE06, dielectric-dependent hybrid and spin–orbit levels of a strained layer in the DFT code, 2 runs (20 atoms): 72 to 155 s each on 16 vCPUs (AMD EPYC, Intel Xeon).", "r²SCAN relaxation of the superlattice (120 atoms): 503 s on 16 vCPUs (Intel Xeon)."]}